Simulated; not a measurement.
{"formula": "LiAlH4", "space_group": "P2_1/c", "property": "Bader charges", "method": {"name": "r²SCAN, with Bader's analysis of the density", "program": "our DFT code", "known_error": "In our tests on over 100 crystals, our DFT code's and VASP's mean charges of an element differed by 0.01 e in the median, and by about 0.3 e at most, in perchlorates, where our DFT code's match a calculation with all the electrons."}, "notes": ["A Bader charge is not an oxidation state: in a salt it's usually smaller, and in an alloy it also counts how the atoms share the space.", "Our own script averages the atoms' charges, and gives any maximum of the density on a bond between two like atoms of a non-metal or metalloid to those atoms.", "The remaining notes are on the crystal's structure and ground state.", "A real form can lie above another if it is made at high pressure or temperature. DFT can also misrank two forms, as r²SCAN puts rutile above anatase, and hcp Co above bcc.", "The gap in r²SCAN is typically 20 to 30% too narrow, by our tests."], "caution": "The crystal's structure or ground state is in some doubt; see the notes after the results.", "structure": {"cell": {"a": 4.81, "b": 7.787, "c": 7.768, "beta": 112.1}, "sites": [["Li", "4e", 0.0745, 0.0357, 0.3263], ["Al", "4e", 0.3586, 0.7017, 0.5684], ["H", "4e", 0.1424, 0.6287, 0.0222], ["H", "4e", 0.2571, 0.5817, 0.3857], ["H", "4e", 0.2982, 0.2365, 0.373], ["H", "4e", 0.3217, 0.599, 0.7391]], "relaxed_in": "r²SCAN", "starting_structure": "a measured one, of the deuterated compound, from the Crystallography Open Database"}, "values": {"mean_charges_e": {"Li": 0.89, "Al": 2.31, "H": -0.8}, "mean_basin_volumes_Å3": {"Li": 3.8, "Al": 5.8, "H": 14.4}}, "ground_state": {"method": "r²SCAN", "program": "our DFT code", "energy_above_hull_meV_per_atom": 28, "magnetic_order": "none"}, "notes_on_the_results": {"notes": ["The remaining notes are on the crystal's structure and ground state.", "The crystal lies 28 meV per atom above another structure of this formula, one from our own calculations in space group P2_1/c too but with its atoms arranged differently."]}, "run_times": {"this_property": ["Our DFT code, r²SCAN single point with Bader charges (24 atoms, 144 k-points): 6 s on 16 vCPUs (AMD EPYC)."]}}